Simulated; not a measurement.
{"formula": "Sc4RuCu", "space_group": "P4/mmm", "property": "plasma frequency and Fermi velocity", "method": {"name": "r²SCAN", "program": "The DFT code and BoltzTraP2 26.3.1", "known_error": "In our tests on 28 metals, its plasma frequencies missed the measured ones by 13% in the median and were mostly too high, most of all in the magnets Fe and FeSn, at 1.7 and 2.6 times the measured."}, "notes": ["BoltzTraP2 interpolated the bands from 1045 irreducible k-points. The sums over the Fermi surface are at 300 K, without spin–orbit coupling. The plasma frequency is Drude's, unscreened. All electrons are taken to have one mean free path λ, which isn't calculated. Correlations that make electrons heavier are left out."], "structure": {"cell": {"a": 3.22, "c": 11.561}, "sites": [["Sc", "2g", 0, 0, 0.362], ["Sc", "2h", 0.5, 0.5, 0.1315], ["Ru", "1a", 0, 0, 0], ["Cu", "1d", 0.5, 0.5, 0.5]], "relaxed_in": "r²SCAN", "starting_structure": "a calculated one from the Alexandria database"}, "values": {"plasma_frequency_eV": 2.87, "rms_fermi_velocity_1e5_m_per_s": 3.38, "resistivity_times_mean_free_path_1e-16_ohm_m2": 21.1, "lowest_plasma_frequency_eV": 2.75, "highest_plasma_frequency_eV": 3.1, "resistivity_times_mean_free_path_along_best_axis_1e-16_ohm_m2": 17.0, "resistivity_times_mean_free_path_along_worst_axis_1e-16_ohm_m2": 24.0}, "ground_state": {"method": "r²SCAN", "program": "dft", "energy_above_hull_meV_per_atom": 46, "magnetic_order": "none"}, "notes_on_the_results": {"notes": ["The plasma frequency is 2.75 eV in the ab plane and 3.10 along c, with a root mean square of 2.87. On their own k-mesh, these sums have 0.55 states per eV and atom at the Fermi level.", "The resistivity times λ is 24.0 × 10⁻¹⁶ Ω m² in the ab plane and 17.0 along c, with a harmonic mean of 21.1."]}, "run_times": {"this_property": ["r²SCAN single point with band energies, 2 runs (6 atoms, 392 k-points): 14 s (bands at 72 k-points) and 19 s (bands at 168 k-points) on 4 vCPUs (AMD EPYC).", "r²SCAN single point with band energies, 5 runs (6 atoms, 392 k-points): from 9 s (bands at 320 k-points) to 12 s (bands at 1,045 k-points) on 16 vCPUs (AMD EPYC), summing to 53 s.", "BoltzTraP2, band interpolation and Boltzmann transport, 4 runs (6 atoms, 5 bands): from 4 s (72 irreducible k-points) to 9 s (1,045 irreducible k-points) on 4 vCPUs (AMD EPYC), summing to 21 s.", "Together these used 18 vCPU-minutes."]}}